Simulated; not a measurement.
{"material": "amorphous SiO₂/largely crystalline HfO₂ with an oxide layer of 50% Mo and 50% Zr", "family": "dipole layers between amorphous silica and largely crystalline hafnia", "design": {"dopant": "Zr", "codopant": "Mo", "share": 50}, "added_cations_1e14_per_cm2": {"Mo": 3.63, "Zr": 3.63}, "method": "Learned potentials made this structure. NEP89 quenched the two films, and PET-MAD relaxed them, and then, with every mass set to 25 u, melted the middle of the stack at 5000 K, held it at 3200 K for 4.5 ps, cooled it to 1400 K in 9 ps and then to 100 K, and relaxed it. r²SCAN at 500 eV (PAW, Γ point, dipole correction) then relaxed it for up to 12 steps, towards 0.12 eV/Å. Atoms tagged 0 stayed where the potentials put them, and those tagged 2 moved as one body. The undoped stacks' and crystalline oxides' values were calculated beforehand in the DFT code, with the same PAW files. A threshold shift is the vacuum step of a blank, which is the same stack with a layer of HfO₂, less this stack's.", "check_against_measurements": "This method missed its check: for six elements, differences between mean shifts were 0.32 V off, where 0.25 was allowed and predicting no change gives 0.44. That supports a large change's direction, and not its size. The other quantities are unchecked. No measured shift was compared for Mo. No measured shift was compared for Zr.", "limits": "There is no silicon channel, gate metal or fixed charge, and the layer was put at the interface by hand. The potentials have no explicit long-range electrostatics. PET-MAD's energies favour large dipoles more than r²SCAN's do, so it probably exaggerates differences between layers. The slab's free faces can set its gap. The melt's height is fixed by an assumed volume for each oxide, which the added thickness mostly repeats.", "note": "This is one small glass. Its step scatters from glass to glass by 0.6 to 1.2 V, depending on the layer, so only the mean of many is a prediction. A state's shares are as the DFT code divides it among the atoms, and another division would give other shares.", "zero_of_the_shifts": "The blank only adds HfO₂ to HfO₂, which should shift nothing, yet its vacuum step lies 0.26 ± 0.05 V from that of the stack with no layer, for an unknown cause. So the zero of these shifts is unsure by about that much, and those from the blank were mostly more negative than the measured ones. This layer's mean shift is negative from the blank and positive from the stack with no layer, so the calculation doesn't show which way it moves a threshold.", "threshold_shift_of_all_cells_V": {"mean": -0.153, "standard_error": 0.071, "cells": 123, "mean_from_the_stack_with_no_layer": 0.115}, "r2SCAN": {"vacuum_step_hafnia_less_silica_eV": -1.796, "slab_gap_eV": 3.683, "highest_filled_state_shares": {"Si": 0.0, "O": 0.95, "Hf": 0.04, "Mo": 0.01, "Zr": 0.01}, "lowest_empty_state_shares": {"Si": 0.0, "O": 0.39, "Hf": 0.01, "Mo": 0.54, "Zr": 0.05}, "threshold_shift_V": -0.296, "largest_force_left_eV_per_angstrom": 0.058, "dopants": {"Mo": {"effective_coordination_number": 3.88, "oxygen_bond_angstrom": 1.767, "share_of_its_oxygens_on_Si": 0.06, "share_of_its_oxygens_on_Hf": 0.44}, "Zr": {"effective_coordination_number": 4.97, "oxygen_bond_angstrom": 2.057, "share_of_its_oxygens_on_Si": 0.21, "share_of_its_oxygens_on_Hf": 0.53}}, "Si_O_Si_bridges": 45, "oxygens_on_one_Si": 6, "O_O_bonds": 0}, "structure_from_the_learned_potentials": {"cell_angstrom": [10.5, 10.5, 30.0], "elements": "Si O Si Si Si O O O O Si O O Si O O O O O Si O O Si O O Si Si O Si O Si O O O O Si O O Si O Si O O O Si Si O Si Si Si O Si O O O Si O O O O O O O O Si O O O O O Si O O O Hf Hf Hf Hf Hf Hf O Hf O Hf O O O O O Hf Hf O O O O Hf O O O Hf O O O O O Hf O O O O Hf Hf Hf Hf O O O O O O O O Hf O Hf O O O Hf O O O O Hf O O O O Hf O Hf O O Hf O O Mo Mo O O O O O O O O Mo O O O O Mo Zr O Zr O O Zr O O O Zr O", "tags": "1111011000111011111000110010011000100100011110010011110001100100001101111212212111112121222112222111121212112122121122111121122111221122222212221111111111111111111111111111", "positions_angstrom": [[10.115, 8.215, 11.856], [0.364, 9.665, 11.951], [7.782, 8.704, 13.893], [2.306, 7.303, 9.458], [8.864, 7.868, 6.357], [9.798, 2.22, 11.912], [1.648, 6.051, 10.235], [5.533, 2.681, 6.694], [7.373, 4.471, 6.054], [2.384, 2.802, 8.91], [2.955, 9.892, 12.536], [9.311, 3.816, 10.117], [6.147, 7.787, 11.797], [10.433, 10.126, 8.585], [4.676, 10.18, 10.506], [8.643, 1.274, 9.759], [9.483, 8.003, 10.339], [3.108, 1.544, 9.612], [8.157, 7.515, 9.494], [9.747, 3.645, 5.406], [7.304, 3.575, 8.498], [9.928, 2.061, 5.786], [6.235, 6.342, 12.543], [0.58, 6.992, 12.307], [4.35, 5.27, 8.814], [6.373, 3.944, 7.205], [2.484, 8.632, 10.347], [0.784, 9.171, 7.573], [3.167, 4.187, 8.695], [1.52, 5.765, 11.842], [0.966, 4.274, 12.14], [6.188, 0.344, 5.676], [8.029, 0.079, 7.521], [1.421, 7.861, 8.259], [0.784, 2.798, 11.504], [2.064, 2.247, 7.447], [4.922, 0.519, 8.028], [5.728, 3.453, 11.008], [10.311, 8.581, 6.436], [8.949, 4.845, 6.187], [3.718, 6.763, 8.894], [7.348, 7.649, 15.057], [8.963, 8.121, 12.967], [8.507, 4.569, 8.997], [4.584, 0.951, 9.545], [1.906, 10.106, 6.89], [2.13, 1.106, 6.313], [8.653, 2.518, 10.821], [5.07, 1.144, 6.528], [5.334, 5.141, 7.546], [3.667, 9.194, 11.283], [4.548, 7.915, 11.647], [5.478, 2.149, 10.094], [7.957, 5.925, 9.613], [7.746, 10.481, 5.915], [3.649, 1.097, 5.73], [9.071, 6.394, 5.682], [5.246, 4.777, 10.127], [6.578, 8.959, 12.841], [9.815, 1.931, 7.415], [0.899, 1.515, 5.315], [1.426, 5.206, 15.024], [9.45, 4.824, 7.744], [9.256, 0.728, 8.354], [8.181, 7.773, 7.842], [7.981, 8.925, 5.476], [2.969, 5.836, 12.549], [7.277, 3.114, 11.419], [8.751, 1.072, 5.198], [1.505, 0.098, 12.656], [6.874, 8.041, 10.35], [1.136, 2.965, 9.917], [5.311, 9.092, 20.916], [7.064, 9.173, 24.373], [5.336, 7.721, 19.378], [8.814, 6.588, 23.274], [5.311, 1.337, 23.271], [3.746, 5.029, 20.677], [5.312, 6.586, 23.275], [8.329, 3.723, 18.077], [7.134, 5.157, 20.633], [8.59, 3.839, 20.715], [8.189, 9.924, 16.624], [0.032, 6.285, 19.185], [1.811, 10.468, 24.742], [0.01, 0.952, 19.065], [0.067, 5.18, 22.795], [3.572, 8.706, 19.097], [0.063, 9.175, 24.374], [1.812, 6.587, 23.278], [0.059, 10.429, 22.79], [1.799, 1.022, 21.042], [3.204, 3.369, 19.744], [3.56, 10.424, 22.787], [0.063, 3.923, 24.376], [7.064, 2.45, 22.984], [1.81, 2.773, 24.799], [5.405, 6.405, 21.113], [10.398, 5.009, 20.693], [1.845, 8.874, 20.94], [8.79, 6.395, 21.128], [8.814, 8.024, 24.801], [6.586, 2.025, 15.021], [5.312, 10.465, 24.744], [7.054, 10.28, 20.675], [0.064, 7.706, 22.983], [6.961, 1.416, 19.442], [5.209, 2.378, 17.403], [8.81, 10.466, 24.748], [3.49, 10.102, 20.664], [8.814, 1.338, 23.273], [3.563, 9.173, 24.372], [0.143, 10.176, 20.655], [1.812, 8.027, 24.802], [5.159, 1.09, 21.161], [5.36, 7.207, 17.176], [7.064, 10.423, 22.788], [3.562, 7.699, 22.986], [7.001, 8.992, 19.079], [8.835, 9.118, 20.833], [1.84, 6.018, 21.018], [5.041, 2.2, 19.451], [0.062, 2.457, 22.981], [1.735, 2.148, 18.975], [0.234, 8.77, 19.093], [7.064, 7.7, 22.984], [8.81, 5.215, 24.745], [1.864, 7.474, 19.327], [8.87, 1.085, 21.136], [3.726, 6.248, 19.194], [5.313, 2.773, 24.798], [3.559, 5.172, 22.792], [8.9, 2.236, 19.335], [5.562, 3.927, 20.382], [7.06, 5.174, 22.79], [3.562, 2.45, 22.984], [5.31, 5.214, 24.748], [3.561, 3.922, 24.375], [8.814, 2.774, 24.801], [1.81, 1.339, 23.27], [3.492, 0.912, 19.08], [5.313, 8.024, 24.798], [7.063, 3.921, 24.373], [1.812, 5.216, 24.754], [1.157, 0.245, 14.229], [3.813, 6.808, 16.213], [0.372, 4.605, 16.21], [4.22, 5.242, 15.398], [9.916, 3.219, 15.48], [3.852, 1.05, 15.168], [1.709, 1.566, 16.995], [6.059, 10.185, 16.533], [4.97, 3.666, 12.428], [8.392, 1.277, 17.29], [2.303, 6.917, 17.17], [5.331, 1.233, 15.995], [2.534, 9.44, 16.536], [8.236, 10.038, 14.673], [3.801, 7.766, 14.812], [7.034, 4.748, 15.764], [1.395, 0.084, 16.05], [4.666, 5.386, 13.331], [9.524, 5.766, 16.497], [8.04, 3.082, 16.24], [0.343, 3.279, 19.921], [10.318, 9.989, 16.52], [7.481, 6.443, 16.619], [8.613, 8.092, 17.36], [1.274, 3.982, 17.606], [7.162, 6.337, 18.952], [8.948, 7.752, 19.336], [1.702, 1.603, 12.095]]}, "structure_after_r2SCAN": {"cell_angstrom": [10.5, 10.5, 30.0], "elements": "Si O Si Si Si O O O O Si O O Si O O O O O Si O O Si O O Si Si O Si O Si O O O O Si O O Si O Si O O O Si Si O Si Si Si O Si O O O Si O O O O O O O O Si O O O O O Si O O O Hf Hf Hf Hf Hf Hf O Hf O Hf O O O O O Hf Hf O O O O Hf O O O Hf O O O O O Hf O O O O Hf Hf Hf Hf O O O O O O O O Hf O Hf O O O Hf O O O O Hf O O O O Hf O Hf O O Hf O O Mo Mo O O O O O O O O Mo O O O O Mo Zr O Zr O O Zr O O O Zr O", "tags": "1111011000111011111000110010011000100100011110010011110001100100001101111212212111112121222112222111121212112122121122111121122111221122222212221111111111111111111111111111", "positions_angstrom": [[10.166, 8.242, 11.832], [0.41, 9.696, 11.936], [7.852, 8.74, 13.879], [2.311, 7.303, 9.451], [8.864, 7.868, 6.357], [9.815, 2.238, 11.907], [1.645, 6.055, 10.228], [5.533, 2.681, 6.694], [7.373, 4.471, 6.054], [2.384, 2.802, 8.91], [2.998, 9.924, 12.51], [9.316, 3.814, 10.106], [6.2, 7.821, 11.807], [10.433, 10.126, 8.585], [4.701, 10.182, 10.483], [8.656, 1.269, 9.765], [9.531, 7.997, 10.322], [3.107, 1.545, 9.616], [8.187, 7.518, 9.493], [9.747, 3.645, 5.406], [7.304, 3.575, 8.498], [9.928, 2.061, 5.786], [6.292, 6.369, 12.542], [0.633, 7.028, 12.309], [4.35, 5.27, 8.814], [6.373, 3.944, 7.205], [2.514, 8.618, 10.354], [0.784, 9.171, 7.573], [3.167, 4.187, 8.695], [1.549, 5.785, 11.837], [0.976, 4.3, 12.144], [6.188, 0.344, 5.676], [8.029, 0.079, 7.521], [1.421, 7.861, 8.259], [0.797, 2.824, 11.503], [2.064, 2.247, 7.447], [4.922, 0.519, 8.028], [5.743, 3.472, 11.008], [10.311, 8.581, 6.436], [8.949, 4.845, 6.187], [3.718, 6.763, 8.894], [7.436, 7.674, 15.03], [9.012, 8.157, 12.936], [8.506, 4.573, 8.995], [4.59, 0.965, 9.541], [1.906, 10.106, 6.89], [2.13, 1.106, 6.313], [8.666, 2.52, 10.816], [5.07, 1.144, 6.528], [5.334, 5.141, 7.546], [3.702, 9.199, 11.269], [4.598, 7.941, 11.664], [5.472, 2.172, 10.094], [7.97, 5.931, 9.621], [7.746, 10.481, 5.915], [3.649, 1.097, 5.73], [9.071, 6.394, 5.682], [5.247, 4.793, 10.132], [6.628, 8.997, 12.85], [9.815, 1.931, 7.415], [0.899, 1.515, 5.315], [1.514, 5.333, 14.991], [9.45, 4.824, 7.744], [9.256, 0.728, 8.354], [8.181, 7.773, 7.842], [7.981, 8.925, 5.476], [3.009, 5.854, 12.519], [7.289, 3.113, 11.418], [8.751, 1.072, 5.198], [1.552, 0.129, 12.635], [6.924, 8.072, 10.361], [1.14, 2.98, 9.917], [5.458, 9.208, 20.892], [7.218, 9.291, 24.342], [5.483, 7.85, 19.353], [8.968, 6.707, 23.244], [5.466, 1.455, 23.241], [3.9, 5.148, 20.641], [5.466, 6.704, 23.245], [8.445, 3.822, 18.037], [7.281, 5.281, 20.609], [8.741, 3.971, 20.661], [8.343, 10.013, 16.598], [0.182, 6.398, 19.154], [1.965, 10.586, 24.712], [0.172, 1.076, 19.031], [0.221, 5.298, 22.764], [3.722, 8.834, 19.071], [0.217, 9.294, 24.343], [1.966, 6.705, 23.248], [0.213, 10.547, 22.759], [1.951, 1.149, 21.022], [3.362, 3.495, 19.703], [3.715, 10.542, 22.757], [0.217, 4.041, 24.345], [7.218, 2.568, 22.953], [1.964, 2.892, 24.769], [5.555, 6.525, 21.086], [10.55, 5.132, 20.662], [1.994, 9.002, 20.909], [8.941, 6.521, 21.098], [8.968, 8.142, 24.77], [6.713, 2.084, 14.98], [5.466, 10.584, 24.714], [7.203, 10.4, 20.645], [0.218, 7.824, 22.953], [7.117, 1.538, 19.431], [5.393, 2.467, 17.375], [8.965, 10.584, 24.718], [3.64, 10.232, 20.634], [8.968, 1.456, 23.243], [3.717, 9.291, 24.342], [0.293, 10.303, 20.625], [1.966, 8.145, 24.772], [5.308, 1.212, 21.126], [5.474, 7.283, 17.15], [7.219, 10.541, 22.758], [3.716, 7.817, 22.956], [7.145, 9.123, 19.049], [8.981, 9.242, 20.796], [1.995, 6.144, 20.988], [5.19, 2.325, 19.418], [0.216, 2.575, 22.95], [1.884, 2.287, 18.924], [0.379, 8.888, 19.068], [7.218, 7.818, 22.954], [8.964, 5.333, 24.715], [2.01, 7.599, 19.3], [9.032, 1.208, 21.104], [3.883, 6.365, 19.166], [5.467, 2.892, 24.767], [3.713, 5.29, 22.762], [9.049, 2.356, 19.301], [5.717, 4.056, 20.328], [7.214, 5.292, 22.759], [3.716, 2.568, 22.954], [5.465, 5.333, 24.717], [3.715, 4.04, 24.345], [8.968, 2.892, 24.771], [1.964, 1.457, 23.239], [3.642, 1.04, 19.049], [5.467, 8.143, 24.768], [7.217, 4.039, 24.343], [1.966, 5.334, 24.724], [1.247, 0.28, 14.217], [3.928, 6.87, 16.203], [0.482, 4.704, 16.18], [4.307, 5.29, 15.407], [10.034, 3.319, 15.45], [3.983, 1.096, 15.182], [1.864, 1.637, 16.957], [6.201, 10.251, 16.513], [5.005, 3.702, 12.44], [8.531, 1.374, 17.251], [2.419, 7.0, 17.165], [5.478, 1.297, 15.979], [2.664, 9.498, 16.517], [8.334, 10.072, 14.65], [3.922, 7.798, 14.781], [7.11, 4.825, 15.769], [1.536, 0.152, 16.03], [4.708, 5.431, 13.324], [9.626, 5.85, 16.49], [8.149, 3.175, 16.206], [0.497, 3.41, 19.888], [10.453, 10.08, 16.524], [7.59, 6.514, 16.62], [8.73, 8.178, 17.336], [1.412, 4.054, 17.553], [7.304, 6.452, 18.927], [9.1, 7.867, 19.311], [1.731, 1.642, 12.094]]}, "run_times": ["melt and quench of 2 cells with the learned potential PET-MAD, 64 runs (172 atoms): 2,144 to 6,633 s each on 4 vCPUs (AMD EPYC, Intel Xeon).", "r²SCAN relaxation, 127 runs (172 atoms): 118 to 975 s each on 16 vCPUs (AMD EPYC, Intel Xeon).", "HSE06 single point, 4 runs (172 atoms): 532 to 841 s each on 16 vCPUs (AMD EPYC)."]}